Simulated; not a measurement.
{"formula": "HfTi2", "space_group": "P6/mmm", "property": "magnetic ground state among collinear orders", "method": {"name": "r²SCAN", "program": "dft", "known_error": "On metals with no moment on V to Ni or in an f shell in our tests, it told rightly whether a magnet has a net moment or is an antiferromagnet in 4 of 7, gave moments to 7 of 18 that have no magnetic order, and made weak magnets' moments several times too large. Its competing phases and elements may have used any of our builds. Put on one zero, their energies agreed within 0.13 meV per atom in nine of ten, but about one magnetic run in fifty ended in another state."}, "notes": ["The moments are spins alone, and a site's is that within a sphere whose radius is about 0.4 of its atom's shortest bond.", "The values with spin–orbit coupling rest on a further run, with no atom moved and the spins started along c. All the others leave it out."], "caution": "Some of these results are doubtful; see the notes after them.", "structure": {"cell": {"a": 4.738, "c": 2.954}, "sites": [["Hf", "1a", 0, 0, 0], ["Ti", "2d", "1/3", "2/3", 0.5]], "relaxed_in": "r²SCAN", "starting_structure": "a calculated one, made by putting other elements into a structure from the Materials Project or the Crystallography Open Database and relaxing it with the learned potential PET-OMat"}, "values": {"magnetic_order": "antiferromagnetic", "kind_of_order_is_decided_in_this_method": true, "net_moment_μB_per_formula_unit": 0.0, "site_moments_μB": {"Ti": [0.71, -0.71]}, "with_spin_orbit": {"sizes_of_spin_moments_μB": {"Ti": 0.7}}, "without_it_on_the_same_k_points": {"sizes_of_spin_moments_μB": {"Ti": 0.71}}, "list_of_orders": [{"order": "the ground state's order (spins opposed in all of the Ti–Ti pairs at 2.71 Å)", "energy_meV_per_magnetic_atom": -10.9}, {"order": "no moments", "energy_meV_per_magnetic_atom": 0}]}, "ground_state": {"method": "r²SCAN", "program": "dft", "energy_above_hull_meV_per_atom": 0}, "notes_on_the_results": {"notes": ["By their coarse meshes of k-points, the list's energies can be several meV off.", "Spins are opposed in all of the Ti–Ti pairs at 2.74 Å and in none at 2.95 Å. The spins form alternating (100) layers, 1.4 to 2.7 Å apart. Only some starts reach its moments, and DFT often gives such a metal moments that the real one lacks, so this one's may not be real.", "This is the lowest state found from 11 collinear starts. The list's distances and energies, per Ti, are from rougher runs with fewer k-points, on the structure relaxed from parallel spins. With the two compared states relaxed and with the full k-points, this state lies 14.8 meV per Ti below the state without moments."]}}